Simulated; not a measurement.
{"formula": "MgCd3Te4", "space_group": "P-43m", "property": "self-trapping of a carrier as a small polaron", "of": {"carrier": "electron"}, "method": {"name": "r²SCAN+rVV10 supercell at one k-point, searched from several distortions in PBEsol, with the carrier's self-interaction avoided by taking its energy from an orbital of the distorted, neutral cell and its forces from a run with a twentieth of it", "program": "VASP 6.6.1, with our DFT code for the permittivities", "known_error": "In 34 cases in oxides and halides, of which only three were free holes, it agreed with measurement on whether a carrier traps itself."}, "notes": ["A starting distortion around a single atom was calculated for Cd, and for no other element.", "The values leave out spin–orbit coupling.", "The remaining notes are on the crystal's structure and ground state.", "The gap in r²SCAN+rVV10 is typically 20 to 30% too narrow, by our tests.", "With spin–orbit coupling a gap in r²SCAN+rVV10 is usually too narrow, so it needn't be nearer the real one than the gap without."], "structure": {"cell": {"a": 6.496}, "sites": [["Mg", "1a", 0, 0, 0], ["Cd", "3c", 0, 0.5, 0.5], ["Te", "4e", 0.2472, 0.2472, 0.2472]], "relaxed_in": "r²SCAN+rVV10", "starting_structure": "an ordered model of a disordered alloy, made by putting other elements into a structure from the Materials Project or the Crystallography Open Database and relaxing it with the learned potential PET-OMat"}, "values": {"trapping_energy_eV": 0.0}, "ground_state": {"method": "r²SCAN+rVV10", "program": "our DFT code", "energy_above_hull_meV_per_atom": 2, "magnetic_order": "none"}, "repeats": [{"of": "the study of self-trapping", "report": ["Self-trapping wasn't repeated, since no localised state was found."]}], "notes_on_the_results": {"notes": ["The supercell has 48 atoms, and its images lie 11.3 Å apart. In that cell, at one mean-value k-point, away from Γ, VASP relaxed one starting distortion with PBEsol, in which it never bound the electron, and then that one with r²SCAN+rVV10. In r²SCAN+rVV10, at that k-point, the undistorted cell's lowest empty orbital is 56% on Cd and 43% on Te, counting only what lies within spheres about the atoms, which would miss much of it if it is s-like.", "No self-trapped electron was found. From the likeliest starting structure it spread too far to count as localised in both functionals, even when the forces that it exerts on the atoms were artificially increased. So the trapping energy is given as 0. A large polaron, wider than the cell, isn't ruled out."]}, "run_times": {"this_property": ["Our DFT code, r²SCAN single point, 2 runs (8 atoms): 6 s (32 k-points) and 10 s (128 k-points) on 4 vCPUs (AMD EPYC).", "Our DFT code, r²SCAN single point with band energies, 2 runs (8 atoms, 32 k-points): 8 s (bands at 8 k-points) and 9 s (bands at 19 k-points) on 4 vCPUs (AMD EPYC).", "Our DFT code, r²SCAN DFPT Γ-point phonons, permittivity and Born charges with their ground state (8 atoms, 54 k-points, 54-point k-mesh for the density and further k-points of its own for the field's response): 40 s on 16 vCPUs (AMD EPYC).", "pydefect, finite-size charge corrections: 2 s on 4 vCPUs (Intel Xeon)."]}}